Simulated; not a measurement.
{"formula": "Tl2ZrSe3", "space_group": "P2_1/m", "property": "orbital make-up of the electronic states", "method": {"name": "r²SCAN+rVV10, with Löwdin's projections of the states", "program": "our DFT code", "known_error": "In our tests on 61 crystals, our DFT code and VASP agreed within 0.05 eV on a centre and 1 point on a share nine times in ten, but another choice of orbitals often changes a share by 10 to 60% of itself, and typically moves a centre by 0.1 eV, or by 0.3 for an early metal's d and 0.7 for a metal's p."}, "notes": ["Our DFT code projects the states on free atoms' orbitals, made orthogonal by Löwdin's method, and our own script averages over energy, so counts and shares are approximate.", "A shell's centre is the mean energy of the middle 80% of its filled states, over all its element's atoms, and its marks are the means around their 10% and 90% points. Its count includes its share of the bonds, so a formally empty shell has one too.", "Energies are from the valence-band top, and states are counted down to −17 eV. A shell may have gaps between its marks, so its centre is a mean and needn't be a level. Weight in a distant band can pull a mark far out, and the centre too.", "The shares of the highest filled and the lowest empty state are means over any states that are degenerate with them. Those within 0.3 eV can differ, since a flatter band nearby can outweigh that state.", "The rest of the states lies in shells that aren't named, such as most elements' outer s, or in no orbital, as between the atoms. Most metals' empty p shells aren't projected on, so their neighbours' counts and shares take in part of that weight.", "These states are calculated without spin–orbit coupling, which would split Se 4p and Tl 6p.", "The remaining notes are on the crystal's structure and ground state.", "Without spin–orbit coupling, a narrow gap in r²SCAN+rVV10 of a compound of Sb, Te, Hg or Tl can be too wide as well as too narrow."], "structure": {"cell": {"a": 8.101, "b": 3.915, "c": 10.643, "beta": 96.83}, "sites": [["Tl", "2e", 0.0659, 0.25, 0.1581], ["Tl", "2e", 0.7487, 0.25, 0.5036], ["Zr", "2e", 0.4085, 0.25, 0.8335], ["Se", "2e", 0.1279, 0.25, 0.6887], ["Se", "2e", 0.4504, 0.25, 0.2912], ["Se", "2e", 0.6946, 0.25, 0.0134]], "relaxed_in": "r²SCAN+rVV10", "starting_structure": "a calculated one from the Materials Cloud three-dimensional crystals database, as copied in the data set Massive Atomic Diversity"}, "values": {"filled_shells": {"Tl 6s": {"electrons_per_atom": 1.9, "centre_eV": -5.03, "lower_mark_eV": -6.7, "upper_mark_eV": -1.5}, "Tl 6p": {"electrons_per_atom": 1.0, "centre_eV": null, "lower_mark_eV": null, "upper_mark_eV": -1.7}, "Zr 4d": {"electrons_per_atom": 2.6, "centre_eV": null, "lower_mark_eV": null, "upper_mark_eV": -1.5}, "Se 4p": {"electrons_per_atom": 4.6, "centre_eV": -2.84, "lower_mark_eV": -5.1, "upper_mark_eV": -1.3}}, "shares_within_0.3_eV_of_the_valence_band_top_percent": {"Se 4p": 69, "Tl 6s": 19, "Zr 4d": 7, "Tl 6p": 2, "the rest": 2}, "shares_within_0.3_eV_of_the_conduction_band_bottom_percent": {"Zr 4d": 78, "Se 4p": 12, "Tl 6p": 2, "Tl 6s": 1, "the rest": 6}, "shares_of_the_highest_filled_state_percent": {"Se 4p": 68, "Tl 6s": 20, "Zr 4d": 9, "Tl 6p": 1, "the rest": 2}, "shares_of_the_lowest_empty_state_percent": {"Zr 4d": 78, "Se 4p": 10, "Tl 6p": 4, "Tl 6s": 1, "the rest": 7}}, "ground_state": {"method": "r²SCAN+rVV10", "program": "our DFT code", "energy_above_hull_meV_per_atom": 0, "magnetic_order": "none"}, "notes_on_the_results": {"notes": ["Part of Tl 6p lies far down, among the s bands, which pull its lower mark down to −13.1 eV, and can pull its centre too, which comes out at −5.01 eV, so neither is given as a value.", "Part of Zr 4d lies far down, among the s bands, which pull its lower mark down to −9.5 eV, and can pull its centre too, which comes out at −3.36 eV, so neither is given as a value."]}, "run_times": {"this_property": ["Our DFT code, r²SCAN+rVV10 single point with density of states (12 atoms, 96 k-points, 588-point k-mesh for the density of states): 41 s on 16 vCPUs (AMD EPYC)."]}}